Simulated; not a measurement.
{"material": "MoP on AlN(0001)", "family": "contacts to nitride semiconductors", "design": {"semiconductor": "AlN", "face": "(0001)", "contact": "MoP"}, "name": "MoP on AlN(0001)", "semiconductor": "AlN", "semiconductor_face": "(0001)", "contact": "MoP", "contact_structure": "relaxed from COD 1539074", "contact_space_group": "P-6m2", "spin": "none, so any magnetic order is left out", "terminating_element": null, "segregated_element": null, "method": "Periodic cells of alternating semiconductor and contact, each with two interfaces and its own orientation of the contact, which takes the strain. The learned potential PET-MAD chose each cell's endings and arrangement. Our DFT code then relaxed all but the semiconductor's middle in r²SCAN (PAW, 480 eV). A barrier joins r²SCAN's Fermi level to the bulk's HSE06 band edges through the electrostatic potential in that middle, with spin–orbit coupling in the valence edge. It is the named face's, and the interface energy is the mean of that face's and the opposite one's. The interface energy is against the bulk semiconductor and the strained contact, whose strain energy is the learned potential's, at the chemical potentials given, which are in the middle of any range that is left free, and against the pure element for any added atoms. That with no reservoir has each cell at the potentials that favour it least, of those that the two crystals allow. A relaxation has settled once its forces are under 0.12 eV/Å and the next step promises under 0.03 eV, or once they are under 0.35 eV/Å and two steps have gained under 0.03 eV.", "check_against_measurements": {"summary": "This method failed its comparison with measurements on such contacts. Against published electron barriers of 13 contacts on GaN and AlN, it was 1.16 eV off (root mean square), though studies of n-type and p-type layers differ by more than that among themselves. Within one study, the difference between two contacts was 1.00 eV off, which is worse than the 0.42 eV of predicting none. AlGaN₂, BN, most compounds and interface energies are unchecked. That comparison came before the search was made to favour stoichiometric faces, and a rerun of most of its cases was still worse than predicting none. The calculated gaps of GaN and AlN are 3.15 and 5.61 eV, against a measured 3.43 (Liu et al., MRS Proceedings) and 6.02 (Physical Review B 82, 075208, 2010). So these values are this method's, and aren't known to be a real contact's.", "properties": {}}, "notes": ["with one cell, the barrier is that of the arrangement found, and another search could give a different one", "on this polar face the barrier is rough, as the potential's slope in the semiconductor's middle is followed in a straight line to the face", "every interface is clean and at 0 K; the search lets the outer 3 to 4 Å of each crystal mix, which for a reactive metal can take up most or all of the contact, as that may be only 11 Å thick", "the search is short and can miss the lowest arrangement, and the barriers have no image lowering or band bending", "the k-mesh is shifted to leave out the zone's centre, so states at a band's very edge aren't sampled; a negative barrier means that the Fermi level lies in the band, and its size is rough", "VASP supplied the band edges' small steps from the k-mesh to the true extrema, and the spin–orbit shift", "in choosing the cells, any more or less N than a stoichiometric face has was priced at whichever end of the semiconductor's range of chemical potentials favours it least", "the search could add or remove outer atoms, so the element that meets the contact needn't be the one that usually ends this face"], "electron_barrier_eV": 2.14, "hole_barrier_eV": 3.47, "hse06_band_gap_eV": 5.61, "interface_energy_J_per_m2": 2.07, "interface_energy_with_no_reservoir_J_per_m2": 2.76, "values_are": "means over the cells", "cells_without_a_result": 0, "barrier_standard_error_eV": 0.27, "barrier_standard_error_is": "from the 0.27 eV by which such a contact's cells usually scatter", "chemical_potentials_against_the_elements_eV": {"Al": -1.63, "N": -1.63, "Mo": -0.71, "P": -0.71}, "cells": [{"contact_face": "(0001)", "contact_strains_percent": [-4.0, -4.0], "area_angstrom2": 25.1, "formula": "Al27Mo12N27P15", "electron_barrier_eV": 2.14, "hole_barrier_eV": 3.47, "interface_energy_J_per_m2": 2.07, "rough_electron_barrier_at_the_opposite_face_eV": -0.71, "k_mesh": [6, 6, 1], "largest_force_eV_per_angstrom": 0.078, "relaxation_settled": true, "thickest_mixed_layer_angstrom": 0.0, "contact_atoms": 27, "contact_atoms_over_3.6_angstrom_from_the_semiconductors": 21, "structure_from_the_learned_potential": {"lattice_angstrom": [[0.0, 5.38, 0.0], [-4.659, -2.69, 0.0], [0.012, 1.795, 37.67]], "species": ["P", "P", "P", "Mo", "Mo", "Mo", "P", "P", "P", "N", "N", "N", "Al", "Al", "Al", "N", "N", "N", "Al", "Al", "Al", "N", "N", "N", "Al", "Al", "Al", "N", "N", "N", "Al", "Al", "Al", "N", "N", "N", "Al", "Al", "Al", "N", "N", "N", "Al", "Al", "Al", "N", "N", "N", "Al", "Al", "Al", "N", "N", "N", "Al", "Al", "Al", "N", "N", "N", "Al", "Al", "Al", "P", "P", "P", "Mo", "Mo", "Mo", "P", "P", "P", "Mo", "Mo", "Mo", "P", "P", "P", "Mo", "Mo", "Mo"], "cartesian_positions_angstrom": [[-1.558, 2.691, -15.278], [-3.111, 0.001, -15.278], [-0.006, 0.001, -15.278], [-3.111, -1.796, -13.615], [-0.006, 3.584, -13.615], [-1.558, 0.894, -13.615], [-0.005, -0.002, -12.095], [-1.558, 2.687, -12.095], [-3.111, -0.002, -12.095], [-1.551, 2.686, -10.313], [0.001, 5.376, -10.313], [-3.104, -0.003, -10.313], [-4.658, -0.9, -9.664], [-3.105, 1.79, -9.664], [-1.552, 4.48, -9.664], [-4.658, -0.897, -7.822], [-3.106, 1.792, -7.822], [-1.553, 4.481, -7.822], [-0.001, -0.001, -7.158], [-3.106, -0.001, -7.158], [-1.554, 2.688, -7.158], [-3.106, -0.001, -5.299], [0.0, -0.001, -5.299], [-1.553, 2.689, -5.299], [-0.0, 1.792, -4.655], [-1.553, 4.482, -4.655], [-3.106, 1.792, -4.655], [0.0, 1.793, -2.781], [-1.553, 4.483, -2.781], [-3.106, 1.793, -2.781], [-3.106, 0.0, -2.193], [0.0, 0.0, -2.193], [-1.553, 2.69, -2.193], [-3.106, 0.0, -0.294], [0.0, 0.0, -0.294], [-1.553, 2.69, -0.294], [0.0, 1.793, 0.294], [-1.553, 4.483, 0.294], [-3.106, 1.793, 0.294], [0.0, 1.793, 2.193], [-1.553, 4.483, 2.193], [-3.106, 1.793, 2.193], [-3.106, 0.0, 2.781], [0.0, 0.0, 2.781], [-1.553, 2.69, 2.781], [-3.106, 0.001, 4.692], [-0.0, 0.0, 4.692], [-1.553, 2.69, 4.692], [0.0, 1.794, 5.259], [-1.553, 4.483, 5.259], [-3.106, 1.794, 5.259], [-4.659, -0.895, 7.181], [-1.552, -0.895, 7.181], [-3.106, 1.795, 7.181], [0.0, 0.002, 7.73], [-3.106, 0.002, 7.73], [-1.553, 2.692, 7.73], [-4.659, -2.688, 9.67], [-1.553, 2.692, 9.67], [-3.106, 0.002, 9.67], [-0.0, 1.796, 10.21], [-3.106, 1.796, 10.21], [-1.553, -0.894, 10.21], [-1.547, 4.487, 12.637], [-3.1, 1.797, 12.637], [-4.653, -0.893, 12.637], [-4.654, 2.694, 14.248], [-3.101, 0.005, 14.248], [-1.548, 2.694, 14.248], [-3.102, 1.799, 15.868], [-4.654, -0.891, 15.868], [-1.549, 4.489, 15.868], [-3.101, 0.006, 17.509], [-4.654, 2.696, 17.509], [-1.548, 2.696, 17.509], [-1.547, -0.891, 19.136], [-3.1, 1.799, 19.136], [-4.653, -0.891, 19.136], [-3.1, 0.004, 20.782], [-4.653, 2.694, 20.782], [-1.547, 2.694, 20.782]]}, "structure_relaxed_in_r2scan": {"lattice_angstrom": [[0.0, 5.38, 0.0], [-4.659, -2.69, 0.0], [0.001, 1.8, 37.653]], "species": ["P", "P", "P", "Mo", "Mo", "Mo", "P", "P", "P", "N", "N", "N", "Al", "Al", "Al", "N", "N", "N", "Al", "Al", "Al", "N", "N", "N", "Al", "Al", "Al", "N", "N", "N", "Al", "Al", "Al", "N", "N", "N", "Al", "Al", "Al", "N", "N", "N", "Al", "Al", "Al", "N", "N", "N", "Al", "Al", "Al", "N", "N", "N", "Al", "Al", "Al", "N", "N", "N", "Al", "Al", "Al", "P", "P", "P", "Mo", "Mo", "Mo", "P", "P", "P", "Mo", "Mo", "Mo", "P", "P", "P", "Mo", "Mo", "Mo"], "cartesian_positions_angstrom": [[-1.55, 2.688, -15.256], [-3.103, -0.002, -15.256], [0.002, -0.002, -15.256], [-3.102, -1.796, -13.576], [0.004, 3.584, -13.576], [-1.549, 0.894, -13.576], [0.006, -0.004, -12.085], [-1.547, 2.686, -12.085], [-3.1, -0.004, -12.085], [-1.553, 2.69, -10.246], [-0.0, 5.38, -10.246], [-3.106, -0.0, -10.246], [-4.659, -0.896, -9.667], [-3.106, 1.793, -9.667], [-1.553, 4.483, -9.667], [-4.66, -0.896, -7.779], [-3.106, 1.793, -7.779], [-1.554, 4.483, -7.779], [-0.0, 0.0, -7.167], [-3.106, 0.0, -7.167], [-1.554, 2.69, -7.167], [-3.106, 0.0, -5.28], [-0.0, -0.0, -5.28], [-1.553, 2.69, -5.28], [-0.0, 1.793, -4.67], [-1.553, 4.483, -4.67], [-3.106, 1.793, -4.67], [0.0, 1.793, -2.781], [-1.553, 4.483, -2.781], [-3.106, 1.793, -2.781], [-3.106, 0.0, -2.193], [0.0, 0.0, -2.193], [-1.553, 2.69, -2.193], [-3.106, 0.0, -0.294], [0.0, 0.0, -0.294], [-1.553, 2.69, -0.294], [0.0, 1.793, 0.294], [-1.553, 4.483, 0.294], [-3.106, 1.793, 0.294], [0.0, 1.793, 2.193], [-1.553, 4.483, 2.193], [-3.106, 1.793, 2.193], [-3.106, 0.0, 2.781], [0.0, 0.0, 2.781], [-1.553, 2.69, 2.781], [-3.105, 0.0, 4.672], [0.001, 0.0, 4.672], [-1.552, 2.69, 4.672], [0.001, 1.794, 5.277], [-1.552, 4.483, 5.277], [-3.105, 1.794, 5.277], [-4.656, -0.896, 7.169], [-1.551, -0.896, 7.169], [-3.104, 1.794, 7.169], [0.002, 0.0, 7.773], [-3.104, 0.001, 7.773], [-1.551, 2.69, 7.773], [-4.655, -2.688, 9.667], [-1.551, 2.691, 9.667], [-3.103, 0.0, 9.667], [0.003, 1.794, 10.273], [-3.103, 1.793, 10.273], [-1.549, -0.896, 10.273], [-1.549, 4.487, 12.651], [-3.102, 1.797, 12.651], [-4.655, -0.892, 12.651], [-4.653, 2.693, 14.259], [-3.1, 0.003, 14.259], [-1.547, 2.693, 14.259], [-3.101, 1.797, 15.886], [-4.654, -0.893, 15.886], [-1.548, 4.487, 15.886], [-3.098, 0.002, 17.523], [-4.651, 2.692, 17.523], [-1.545, 2.692, 17.523], [-1.547, -0.893, 19.142], [-3.1, 1.797, 19.142], [-4.653, -0.893, 19.142], [-3.1, 0.003, 20.774], [-4.653, 2.693, 20.774], [-1.547, 2.693, 20.774]]}}], "notes_on_the_results": {"notes": ["the search could add or remove atoms at the chemical potentials given, as if from a reservoir, and the interface energy includes what that gained; had the two crystals been their only source, with pure elements left over, the same cells would give 2.76 J/m², or less if those elements reacted in turn"]}, "run_times": ["structure search with the learned potential PET-MAD, 3 runs (81 to 187 atoms): 331 to 797 s each on 16 vCPUs (Intel Xeon).", "r²SCAN relaxation in our DFT code (81 atoms): 174 s on 16 vCPUs (Intel Xeon).", "r²SCAN single point in our DFT code (81 atoms): 185 s on 16 vCPUs (Intel Xeon)."]}